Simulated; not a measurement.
{"formula": "AgAuF6", "space_group": "P312", "property": "Raman spectrum", "method": {"name": "harmonic modes at Γ, from force constants, Born charges and Raman tensors by perturbation theory in r²SCAN, with Placzek's formula for a powder's areas at 532 nm and 300 K, off resonance", "program": "The DFT code, with our own scripts for the modes, their symmetries and their areas", "known_error": "In our tests on 40 insulators, half of 110 measured Raman lines were met within 1.4%, and nine in ten within 7%; the line of largest area was the one that is measured strongest in 8 of 10 crystals (whose spectra we took from memory), and no efficiency was set against a measured one."}, "notes": ["Strongest means of largest area. Widths aren't calculated, and a narrow line may stand taller.", "Only a few kinds of bond are examined in naming a mode's motion, so it may also stretch others.", "Stability away from Γ wasn't calculated.", "The values leave out spin–orbit coupling.", "The remaining notes are on the crystal's structure and ground state.", "r²SCAN puts Cu's and Ag's filled d levels too high, so such a compound's gap is typically 1 to 2 eV too narrow, and can close."], "caution": "Some of these results are doubtful; see the notes after them.", "values": {"lines_allowed_by_symmetry": 10, "strongest_line_cm-1": 470, "strongest_line_percent_of_area": 34, "strongest_line_efficiency_1e-9_per_cm_per_sr": 310000, "total_efficiency_1e-9_per_cm_per_sr": 920000, "lines": [{"frequency_cm-1": 74, "symmetry": "E", "area_percent_of_strongest": 4, "kinetic_energy_and_motion": "F 79%, Ag 17%; turns AuF₆ groups"}, {"frequency_cm-1": 145, "symmetry": "E", "area_percent_of_strongest": 6, "kinetic_energy_and_motion": "Ag 52%, F 34%"}, {"frequency_cm-1": 195, "symmetry": "E", "area_percent_of_strongest": 24, "kinetic_energy_and_motion": "F 99%; bends AuF₆ groups"}, {"frequency_cm-1": 211, "symmetry": "A1", "area_percent_of_strongest": 5, "kinetic_energy_and_motion": "F 100%; bends AuF₆ groups"}, {"frequency_cm-1": 225, "symmetry": "E", "area_percent_of_strongest": 13, "kinetic_energy_and_motion": "F 88%; bends AuF₆ groups"}, {"frequency_cm-1": 238, "symmetry": "A1", "area_percent_of_strongest": 33, "kinetic_energy_and_motion": "F 100%; bends AuF₆ groups"}, {"frequency_cm-1": 247, "symmetry": "E", "area_percent_of_strongest": 49, "kinetic_energy_and_motion": "F 89%; bends AuF₆ groups"}, {"frequency_cm-1": 461, "symmetry": "E", "area_percent_of_strongest": 62, "kinetic_energy_and_motion": "F 99%; stretches Au–F antisymmetrically"}, {"frequency_cm-1": 470, "symmetry": "A1", "area_percent_of_strongest": 100, "kinetic_energy_and_motion": "F 100%; stretches Au–F symmetrically"}, {"frequency_cm-1": 559, "symmetry": "E", "area_percent_of_strongest": "<1", "kinetic_energy_and_motion": "F 84%, Au 16%; stretches Au–F antisymmetrically"}], "optical_modes_by_where_symmetry_allows_them": {"Raman": "3A1", "infrared": "4A2", "Raman and infrared": "7E"}, "mean_electronic_permittivity": 9.43}, "structure": {"cell": {"a": 5.133, "c": 5.146}, "sites": [["Ag", "1a", 0, 0, 0], ["Au", "1d", "1/3", "2/3", 0.5], ["F", "6l", 0.0303, 0.3598, 0.2741]], "relaxed_in": "r²SCAN", "starting_structure": "a calculated one from the Alexandria database"}, "ground_state": {"method": "r²SCAN", "program": "dft", "energy_above_hull_meV_per_atom": 0, "magnetic_order": "none"}, "notes_on_the_results": {"notes": ["In the vibration at 470 cm⁻¹, with the largest move of an atom taken as 0.1 Å, the first-order changes of length include +0.10 Å for Au–F (1.95 Å long) and −0.07 Å for Ag–F (2.27 Å long).", "With a least direct gap of only 0.85 eV in r²SCAN, the Raman strengths are rough, and in our test a gap of 1.2 eV gave ZnO the wrong strongest line. They grow fast as a gap narrows, so any error in the gap shows in them, and a laser of 2.33 eV that is near the real gap, or above it, gives other strengths, by resonance.", "Polar modes are given at their transverse frequencies, with only the Raman area that is scattered within about 15 cm⁻¹ of those. Their longitudinal and oblique waves scatter at other frequencies, up to 595 cm⁻¹, and are left out of the lines, the total and the shares."]}, "run_times": {"this_property": ["r²SCAN DFPT Γ-point phonons, permittivity and Born charges with their ground state (8 atoms, 6×6×6 k-mesh, further k-points of its own for the field's response): 27 s on 16 vCPUs (AMD EPYC).", "r²SCAN DFPT Raman tensors and χ⁽²⁾ with their ground state (8 atoms, 5×5×5 k-mesh, 7×7×7 k-mesh for the density and further k-points of its own for the field's response): 70 s on 16 vCPUs (AMD EPYC).", "Together these used 26 vCPU-minutes."]}}